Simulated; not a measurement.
{"kind": "the pinning of a ferroelectric domain wall by a point defect", "material": "ZrO₂", "phase": "the polar orthorhombic phase (Pca2₁), with its long axis a, its polar and spacer layers of oxygen stacked along b, and its polar axis c. Its non-polar parent is taken as the cubic fluorite", "condition": "on its own relaxed lattice", "wall": "180° wall on (010), with the tetragonal pattern reversed and the polar layers in register, which is locally Pbca", "domains": "B is A under the operation (a,b,−c) about a cation's site of the cubic fluorite. The tetragonal pattern is the oxygen columns' alternating shift along a.", "route": "As the wall moves, the threefold oxygens pass through the cations' plane, into the next tetrahedron along c. A layer that is half switched shears towards the monoclinic phase, and isn't counted as a form of this wall.", "defect": "Al in place of Zr paired with a vacancy of O, with a charge of +1", "site": "at (0, 0, 0) and (0.25, −0.25, 0.25) of the non-polar parent's cell. The oxygen's site has 3 cation neighbours in A and 3 in B", "method": "Plane-wave PAW DFT at 0 K, with no applied field and no zero-point energy, in our DFT code, whose builds are named with the runs below. The main method is r²SCAN+rVV10, on whose forces the structures were relaxed. The periodic cell has 168 sites and two walls, and is 35 Å long. Its vectors are held at the clean cell's, midway through a step. The defect repeats every 7.3 Å along the wall, one to 54 Å², and every energy is for that area. A uniform background balances its charge, with no correction. Its images make a charged sheet, whose field can attract a wall that is more polarisable than a domain. One wall was put at 4 places, 5.1 Å apart. At each, the defect began on its own site, wherever the switching had carried that, and its diffusion wasn't searched. Deep in a domain the defect lies 12.0 Å or more from either wall. Each time DFT relaxed it, the learned potential PET-MAD then relaxed 11 shaken copies, and DFT tried the lowest other forms that it found, and those from the wall's other places, if any. PET-MAD also relaxed up to 21 starts each time with one nearby oxygen moved by about 1 Å. DFT tried up to three low forms from those, and any like forms from the other places, short of a hop, which lowered 2 of the 6 structures, by up to 0.04 eV. Switching carries one part of the defect along, and a wall that leaves it behind wasn't calculated. A wall's stated distance leaves out any slide or lean of under a fifth of a step. At its lowest place, the host's moves and any empty site count from a clean cell whose wall lies only about there, which can shift them by 0.1 Å or more. A climbing elastic band joins each place to the next. It began on the clean wall's path, and on another too where PET-MAD found a lower one from other orders of the moving rows. The values in r²SCAN, PBEsol, LDA and HSE06 are single points on the main method's structures, stretched to each one's own lattice, which tend to agree better than separate relaxations would. Our DFT code's energies are on a shifted 2×2×1 k-mesh, at a cutoff of 540 eV (510 in HSE06). Its search for lower electronic states was on for each of those points, which were closed shells, without spin.", "numerical_checks": "For 55 cases in AlN, GaN and ZnO, a cell of 1.5 or 2 times the area, with longer columns, changed 54 bindings by 0.012 eV on average (7% of their mean size, and 0.15 eV at most, though some under 0.04 eV rose by half or more), and one by 0.22 eV, or 46% (GaN's N vacancy with a charge of +3, which took another form in the wider cell). But the barrier through the defect, less the clean wall's, fell in 46 of the 47 that have one, on average by about 100% of its mean size, and in nine enough to change its sign. For three defects in PbTiO₃, at 2.25 times the area, those two changes were 27% and 87%. For six at HfO₂'s Pbca wall, at twice the area, they were 7% and 104%, and for a charged vacancy the second changed sign. At another of HfO₂'s (010) walls three bindings fell by 8 to 38%, most for a charged vacancy that had held the wall partway through a step. So barriers, and such bindings, hold only for the cell that is named. Other walls of fluorites, and the niobates, hadn't been compared so. In 16 cases VASP's bindings on the same structures differed by 4% on average. Three times as many shaken copies changed none of 15 defects in AlN, HfO₂ and PbTiO₃ by over 1 meV, but shakes can miss a lower form altogether. Only fluorites can have had such starts, and the method says if they did. ", "series": ["The 180° wall on (010), with the tetragonal pattern reversed and the polar layers in register, which is locally Pbca, moving so that the threefold oxygens pass through the cations' plane, into the next tetrahedron along c, in ZrO₂, on its own relaxed lattice, with a defect at (0, 0, 0) and (0.25, −0.25, 0.25) of the non-polar parent's cell, in a supercell of 168 sites, changing the defect", "The 180° wall on (010), with the tetragonal pattern reversed and the polar layers in register, which is locally Pbca, moving so that the threefold oxygens pass through the cations' plane, into the next tetrahedron along c, with Al in place of a cation paired with a vacancy of O, with a charge of +1, at (0, 0, 0) and (0.25, −0.25, 0.25) of the non-polar parent's cell, in a supercell of 168 sites, changing the crystal"], "lab_check": "No measured wall energy, barrier or binding energy was found for HfO₂ or ZrO₂, so these values are unchecked. Of the first twelve 180° walls calculated in Hf₀.₅Zr₀.₅O₂, the main method's lowest is the one that is locally Pbca, which is the one that has been imaged (PMC8814215). That is a weak test, since earlier calculations agree. A preprint's line scans find more La at two of HfO₂'s walls than in the domains (arXiv:2603.15041), and our mark, set beforehand, was that La paired with a vacancy binds by over 0.05 eV at more than half of the walls. It does so at four of the six that were calculated, one of them by only 0.07 eV, and the other two give no binding, since the vacancy hops. That too is weak, as it tests only a sign, and our rule for telling a hop was settled after those runs.", "doubts": ["Some of these results are doubtful; see the notes after them."], "frame": "The wall lies in the xy plane, with the domain A above it and B below, and a step moves it upwards, so that B grows. From the non-polar parent, A's cations are shifted against its anions towards +x, and B's towards −x, and at a 90° wall both towards +z as well. A row is a line of atoms along x.", "meanings": "The binding energy is how far the lowest of the wall's places lies below the defect deep in the domain that it prefers. It's about zero or negative for a defect that repels the wall. It's counted from the named site, and another may be far lower even in a domain. The highest climb is the largest rise from any place to a later one as the wall passes, where steps beyond those calculated are taken to have the clean barrier.", "binding_energy_eV": {"r²SCAN+rVV10": -0.004, "r²SCAN": -0.003, "PBEsol": -0.003, "LDA": -0.004, "HSE06": -0.003}, "energy_deep_in_B_less_that_deep_in_A_eV": {"r²SCAN+rVV10": 0.0, "r²SCAN": 0.0, "PBEsol": 0.001, "LDA": 0.001, "HSE06": -0.001}, "clean_wall's_barrier_eV": {"r²SCAN+rVV10": 0.656, "r²SCAN": 0.688, "PBEsol": 0.65, "LDA": 0.69, "HSE06": 0.768}, "barrier_of_the_step_through_the_defect_upwards_and_downwards_eV": {"r²SCAN+rVV10": [0.881, 0.758], "r²SCAN": [0.915, 0.816], "PBEsol": [0.872, 0.761], "LDA": [0.889, 0.755], "HSE06": [0.98, 0.895]}, "highest_climb_to_pass_the_defect_upwards_and_downwards_eV": {"r²SCAN+rVV10": [0.924, 0.923], "r²SCAN": [0.941, 0.941], "PBEsol": [0.888, 0.888], "LDA": [0.932, 0.931], "HSE06": [1.016, 1.017]}, "as_the_wall_passes": {"energies_eV": {"r²SCAN+rVV10": [0.0, 0.004, 0.722, 0.042, 0.924, 0.165, 0.705, 0.03, 0.0], "r²SCAN": [0.0, 0.003, 0.71, 0.026, 0.941, 0.124, 0.691, 0.03, 0.0], "PBEsol": [0.0, 0.003, 0.66, 0.017, 0.888, 0.128, 0.661, 0.021, 0.001], "LDA": [0.0, 0.004, 0.736, 0.043, 0.932, 0.177, 0.749, 0.021, 0.001], "HSE06": [0.0, 0.003, 0.775, 0.037, 1.016, 0.122, 0.753, 0.027, -0.001]}}, "in_r²SCAN+rVV10": {"clean_wall_energy_mJ_per_m2": -23, "single_domain": {"lattice_Å": {"a": 5.271, "b": 5.06, "c": 5.083}, "change_of_polarisation_as_the_wall_passes_by_Berry_phases_µC_per_cm2": 132.8}, "deep_in_A": {"Al in place of Zr": {"distances_to_the_nearest_counter_ions_Å": [1.83, 1.85, 1.86, 1.88, 2.3, 2.52, 2.96, 3.48], "Bader_charge": 2.59}, "a vacancy of O": {"distances_of_the_nearest_counter_ions_from_the_empty_site_Å": [2.22, 2.27, 2.36, 3.22]}, "from_the_first_part_to_the_second_Å": [0.75, 2.03, -0.94], "furthest_move_of_a_host_atom": "O, by 0.63 Å"}, "deep_in_B": {"Al in place of Zr": {"distances_to_the_nearest_counter_ions_Å": [1.82, 1.85, 1.86, 1.88, 2.3, 2.52, 2.95, 3.48], "Bader_charge": 2.59}, "a vacancy of O": {"distances_of_the_nearest_counter_ions_from_the_empty_site_Å": [2.21, 2.28, 2.36, 3.21]}, "from_the_first_part_to_the_second_Å": [-0.75, 2.03, -0.95], "furthest_move_of_a_host_atom": "O, by 0.62 Å"}, "at_the_lowest_of_the_wall's_places": {"Al in place of Zr": {"distances_to_the_nearest_counter_ions_Å": [1.83, 1.85, 1.86, 1.88, 2.3, 2.52, 2.96, 3.49], "Bader_charge": 2.59}, "a vacancy of O": {"distances_of_the_nearest_counter_ions_from_the_empty_site_Å": [2.21, 2.28, 2.36, 3.23]}, "from_the_first_part_to_the_second_Å": [0.74, 2.03, -0.95], "furthest_move_of_a_host_atom": "O, by 0.62 Å"}}, "from_the_last_filled_level_to_the_first_empty_one_on_the_k-mesh_deep_in_A_deep_in_B_and_at_the_lowest_place_eV": {"about": "The charged sheet bends the bands across this cell, which can narrow these by 1 eV or more, and in a squat cell its images can widen them. So they're neither the crystal's gap nor a lone defect's level.", "r²SCAN+rVV10": [3.9, 3.9, 3.88], "HSE06": [4.97, 4.97, 4.96], "with_the_walls_and_no_defect": {"r²SCAN+rVV10": 4.53, "HSE06": 5.66}}, "structure_in_r²SCAN+rVV10": {"about": "The atoms within 3.9 Å of the first-named part of the defect at the lowest of the wall's places, in Å from it.", "atoms": ["Al 0.000 0.000 0.000", "O 0.848 -0.679 -1.468", "O -1.147 -1.084 0.964", "O 1.194 1.164 0.829", "O -1.330 0.862 -1.012", "O 1.352 -1.497 1.096", "O -1.324 1.530 1.510", "O -1.688 -1.826 -1.602", "Zr 2.488 -0.067 2.352", "Zr 0.060 -2.424 2.429", "Zr -2.469 -0.076 2.428", "O 0.729 -0.600 3.356", "Zr -2.452 2.501 0.075", "Zr -2.449 -0.031 -2.562", "Zr 0.069 -2.405 -2.615", "Zr -2.403 -2.657 0.101", "Zr 2.550 -0.079 -2.586", "O 3.417 0.883 -1.027", "Zr 2.679 2.615 0.101", "Zr -0.031 2.884 2.422", "O 1.006 -3.492 -1.104", "Zr 2.631 -2.771 0.075"]}, "notes_on_the_results": {"doubts": ["Band 1 has more humps than its images resolve, so a lower form or path may have been missed."]}, "run_times": ["r²SCAN+rVV10 relaxation of the unit cell in our DFT code, with starts or steps proposed by the learned potential PET-MAD, and its Berry phases (12 atoms): 42 s on 8 vCPUs (AMD EPYC).", "r²SCAN+rVV10 relaxations and elastic bands of a clean wall in our DFT code, with starts or steps proposed by the learned potential PET-MAD and a rough term for long-range fields (84 atoms): 971 s on 16 vCPUs (AMD EPYC).", "r²SCAN+rVV10 single points in our DFT code, with a search for lower electronic states, 3 runs (84 to 168 atoms): 196 to 988 s each on 16 vCPUs (AMD EPYC).", "r²SCAN+rVV10 relaxations and elastic bands of the clean wall in the defect's cell, in our DFT code, with starts or steps proposed by the learned potential PET-MAD (168 atoms): 1,750 s on 16 vCPUs (AMD EPYC).", "r²SCAN+rVV10 relaxations of the defect with the wall at one place, in our DFT code, with starts or steps proposed by the learned potential PET-MAD, 6 runs (167 atoms): 216 to 389 s each on 16 vCPUs (AMD EPYC).", "r²SCAN+rVV10 relaxations in our DFT code, where the defect's forms at the wall's places differed, from each other's, 2 runs (167 atoms): 490 to 585 s each on 16 vCPUs (AMD EPYC).", "a search by the learned potential PET-MAD for forms of the defect with one anion moved far, and r²SCAN+rVV10 relaxations in our DFT code of any low ones, 6 runs (167 atoms): 181 to 1,034 s each on 16 vCPUs (AMD EPYC, Intel Xeon).", "r²SCAN+rVV10 elastic bands of one step of the wall, in our DFT code, with starts or steps proposed by the learned potential PET-MAD, 3 runs (167 atoms): 1,281 to 4,614 s each on 16 vCPUs (AMD EPYC, Intel Xeon).", "r²SCAN relaxation of the unit cell in our DFT code, with starts or steps proposed by the learned potential PET-MAD, and its Berry phases (12 atoms): 49 s on 8 vCPUs (AMD EPYC).", "r²SCAN single points in our DFT code, with a search for lower electronic states, 2 runs (167 to 168 atoms): 416 to 1,054 s each on 16 vCPUs (AMD EPYC, Intel Xeon).", "PBEsol relaxation of the unit cell in our DFT code, with starts or steps proposed by the learned potential PET-MAD, and its Berry phases (12 atoms): 51 s on 8 vCPUs (AMD EPYC).", "PBEsol single points in our DFT code, with a search for lower electronic states, 2 runs (167 to 168 atoms): 216 to 226 s each on 16 vCPUs (Intel Xeon).", "LDA relaxation of the unit cell in our DFT code, with starts or steps proposed by the learned potential PET-MAD, and its Berry phases (12 atoms): 42 s on 8 vCPUs (AMD EPYC).", "LDA single points in our DFT code, with a search for lower electronic states, 2 runs (167 to 168 atoms): 222 to 452 s each on 16 vCPUs (AMD EPYC, Intel Xeon).", "HSE06 relaxation of the unit cell in our DFT code, with starts or steps proposed by the learned potential PET-MAD (12 atoms): 51 s on 8 vCPUs (AMD EPYC).", "HSE06 single points in our DFT code, with a search for lower electronic states (168 atoms): 2,705 s on 16 vCPUs (AMD EPYC).", "HSE06 single points in our DFT code, with a search for lower electronic states (167 atoms): 128 s on one H100."]}